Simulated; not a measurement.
{"property": "hyperfine couplings of a paramagnetic defect, as ESR and ENDOR would see them", "host": "β-Ga₂O₃", "formula": "Ga2O3", "defect": "an interstitial N", "symbol": "N_i", "charge": 0, "spin_S": "1/2", "method": "Every coupling is calculated by DFT, and not measured, in the plane-wave PAW program VASP 6.6.1 (a patched build), with the tensors as in Szász, Hornos, Marsman and Gali (Phys. Rev. B 88, 075202). Each is under its method's name: the screened hybrid HSE06; DD-PBE0, an unscreened hybrid with a share of 1/ε∞ = 0.265 of exact exchange (with ε∞ from r²SCAN in our DFT code); the meta-GGA r²SCAN; or the GGA PBEsol. With less exact exchange a trapped carrier tends to spread further. The cell has 170 sites, on r²SCAN's lattice from our DFT code, with the Γ point alone, a cutoff of 405 eV and the PAW files Ga_d_GW, N and O. The starting structure and the spin came from an earlier search over sites, shapes and spins, in r²SCAN and HSE06 in our DFT code. HSE06 relaxed it at that spin, aiming at forces under 0.05 eV/Å. Each method was then made self-consistent at that one structure and spin, from HSE06's orbitals. The contact term includes VASP's perturbative term for the core's polarisation at N and O, which VASP finds with a GGA's potential in every method. It leaves out the frozen core's polarisation at Ga. The calculation is scalar-relativistic, with no spin–orbit coupling, and so has no g shift and no orbital term. It has no vibrations either. Nuclear spins, moments and abundances are from EasySpin's table, after Stone (IAEA INDC(NDS)-0658 and 0650).", "lab_check": "For nuclei other than transition-metal guests' own, the method passed its check against 73 measured couplings of 45 centres: HSE06's median error in a coupling's size was 7%, with 65 within 30%. DD-PBE0's was 7%, r²SCAN's 10% and PBEsol's 19%. HSE06's median error in 16 measured quadrupole couplings' sizes was 8%, and 58 of 71 centres had the point group of their source's model. Signs weren't checked, and many of the measured values were read from abstracts or from others' tables. Another 8 measured centres have no finished calculation.", "known_error": "In tests in HSE06 on a few centres, the largest coupling of the atom with the most spin changed by up to 7% in a cell twice as large (5 centres, in SiC, AlN, Si₃N₄ and HfO₂), by up to 3% with a higher cutoff and finer grids (9 centres), and by under 1% when relaxed further (10). In the first two of those tests, weaker couplings changed by up to 11% and 6%. All of those were at the Γ point. For five more centres in smaller cells of InGaZnO₄, In₂O₃ and ZnO, three of them at a mean-value point, the higher cutoff and finer grids changed none by over 4%. In narrower gaps the spin reaches further, and the errors are larger: for Se⁺ in Si, in PBEsol, 512 sites on a mesh changed the nearest Si's coupling by about 20%, and a weaker one by over a factor of two. Each PAW file was tested on a few small radicals or free ions, against all-electron X2C in PySCF in the same functional, with the coupling's operator by our own code. Each isotope below has VASP's error in a for the worst test with s-like spin, and for the worst with pure p or d spin, whose a comes from polarisation alone, where there was such a test. Those errors are percentages of the all-electron HSE06 value, and a positive one lies on the side away from zero. With p or d spin, much of r²SCAN's and PBEsol's difference from HSE06 in a is this error in the core's treatment, so b and the atoms' spins compare the functionals more fairly. The field gradients weren't tested in that way. Quadrupole couplings of B, Zn, Ga, Ge and In may be somewhat off. Searching 47 defects again, with three times the random moves, found a state that was over 0.1 eV lower at 5 of their 154 stable charges (3%), all in oxides.", "definitions": "Couplings are for H = S·A·I, with the state's whole spin S, and include the sign of the isotope's magnetic moment. The isotropic part a is the contact term. The axial part b is half of the dipolar principal value of largest size, so an axial tensor has a + 2b along its axis and a − b across it. At g = 2, 28.0 MHz splits a line by 1 mT. Vzz is the electric field gradient's principal value of largest size, and η is |Vxx − Vyy|/|Vzz|. In the methods other than HSE06, b and Vzz are from the principal values whose axes lie nearest to HSE06's. An atom's spin is the net spin, in electrons, of all the space that is nearer to it than to any other atom, so a vacancy's is shared among its neighbours. The parts by angular momentum are those within its PAW sphere, which misses much of a diffuse orbital and can take in some of a neighbour's. Places are in Å from the defect's middle. They and the axes are in the Cartesian frame of the primitive cell below. A small v is a vacancy.", "structure_in_HSE06": {"in_words": "One N lies 0.55 Å from a 3-fold site of O, with 1 O at 1.32 Å and 2 Ga at 1.89 to 1.94 Å. Of the host's other atoms, these have drawn apart: Ga–O from 1.83 to 2.45 Å and Ga–O from 1.94 to 2.80 Å.", "atoms_as_element_x_y_z_spin": ["N 0.00 0.00 0.00 0.67", "O -0.57 1.16 -0.26 0.25", "Ga 0.53 0.34 1.78 0.01", "Ga 0.32 -1.19 -1.50 0.00", "O -0.03 -2.69 -0.29 0.01"]}, "spin_on_all_atoms_by_element": {"HSE06": {"Ga": 0.02, "N": 0.67, "O": 0.31}, "DD-PBE0": {"Ga": 0.02, "N": 0.67, "O": 0.3}, "r²SCAN": {"Ga": 0.02, "N": 0.66, "O": 0.32}, "PBEsol": {"Ga": 0.04, "N": 0.61, "O": 0.35}}, "isotopes": {"¹⁴N": {"I": "1", "γ/2π_MHz/T": 3.078, "Q_barn": 0.02044, "natural_abundance_percent": 99.632, "tests_on_radicals": {"with s-like spin": {"all_electron_a_in_HSE06_MHz": 127, "VASP's_error_percent": {"HSE06": 2, "r²SCAN": 13, "PBEsol": 5}}, "with pure p spin": {"all_electron_a_in_HSE06_MHz": 26.2, "VASP's_error_percent": {"HSE06": 6, "r²SCAN": 67, "PBEsol": 22}}, "VASP's_error_in_b_in_HSE06_percent": 3}}, "⁶⁹Ga": {"I": "3/2", "γ/2π_MHz/T": 10.248, "Q_barn": 0.171, "natural_abundance_percent": 60.108, "tests_on_radicals": {"with s-like spin": {"all_electron_a_in_HSE06_MHz": 1783, "VASP's_error_percent": {"HSE06": -1, "r²SCAN": -3, "PBEsol": 0}}, "with pure p spin": {"all_electron_a_in_HSE06_MHz": -310, "VASP's_error_percent": {"HSE06": 22, "r²SCAN": 31, "PBEsol": 5}}, "VASP's_error_in_b_in_HSE06_percent": -2}}, "¹⁷O": {"I": "5/2", "γ/2π_MHz/T": -5.774, "Q_barn": -0.0256, "natural_abundance_percent": 0.038, "tests_on_radicals": {"with s-like spin": {"all_electron_a_in_HSE06_MHz": -275, "VASP's_error_percent": {"HSE06": 3, "r²SCAN": 15, "PBEsol": 6}}, "with pure p spin": {"all_electron_a_in_HSE06_MHz": -58.8, "VASP's_error_percent": {"HSE06": 5, "r²SCAN": 69, "PBEsol": 19}}, "VASP's_error_in_b_in_HSE06_percent": 2}}}, "about_the_shells": "No symmetry was imposed on the runs. The approximate point group has those of the crystal's operations that keep the nearby atoms within 0.07 Å (0.2 Å in a flexible network, if its bonds match), and the main spins and their couplings within 15%, in HSE06 or on a mesh if one was run. Spins and tensors are averaged over it, since the supercell and its k-point often have less symmetry than the defect. Where they split like nuclei by more than that, the group found is too low. A shell is the nuclei of one element that lie about as far from the defect's middle and whose principal values match within about 5% of the largest, by symmetry or by chance. Its values are their mean, and its place, neighbours and axis are those of one of them. Only the defect's own atoms, those with the most spin and the most strongly coupled are given, and none that lies nearly as close to the defect's image in the next cell. The values are for one frozen structure, whose spin can be gathered on fewer atoms than ESR finds. A real centre that hops or tunnels between like distortions shows their average, and one on another of the host's sites may differ.", "approximate_point_group": "C1", "shells": [{"nucleus": "¹⁴N", "count": 1, "role": "the defect's own and the one with the most spin in HSE06", "place_Å": "0.00 0.00 0.00", "neighbours": "1 O at 1.32 Å and 2 Ga at 1.89 to 1.94 Å", "spin_on_each_atom": {"HSE06": 0.67, "DD-PBE0": 0.673, "r²SCAN": 0.664, "PBEsol": 0.61}, "spin_in_its_sphere_in_HSE06": {"s": 0.019, "p": 0.451}, "isotropic_a_MHz": {"HSE06": 30.4, "DD-PBE0": 30.9, "r²SCAN": 50.0, "PBEsol": 19.1}, "core's_part_of_a_in_HSE06_MHz": -35.5, "axial_b_MHz": {"HSE06": 35.7, "DD-PBE0": 35.8, "r²SCAN": 36.1, "PBEsol": 31.9}, "principal_values_in_HSE06_MHz": [102, -6.23, -4.21], "axis_of_b_in_HSE06": "0.90 0.41 -0.16", "quadrupole_coupling_eQVzz/h_MHz": {"HSE06": -4.21, "DD-PBE0": -4.24, "r²SCAN": -4.21, "PBEsol": -3.73}, "η_in_HSE06": 0.83}, {"nucleus": "⁶⁹Ga", "count": 1, "place_Å": "0.29 2.15 -1.64", "from_the_nearest_atom_with_the_most_spin_Å": 2.72, "neighbours": "6 O at 1.90 to 2.07 Å", "spin_on_each_atom": {"HSE06": 0.012, "DD-PBE0": 0.011, "r²SCAN": 0.013, "PBEsol": 0.014}, "spin_in_its_sphere_in_HSE06": {"s": 0.007, "p": 0.008, "d": 0.004}, "isotropic_a_MHz": {"HSE06": 124, "DD-PBE0": 123, "r²SCAN": 143, "PBEsol": 159}, "axial_b_MHz": {"HSE06": 7.27, "DD-PBE0": 7.25, "r²SCAN": 7.31, "PBEsol": 7.81}, "principal_values_in_HSE06_MHz": [139, 117, 117], "axis_of_b_in_HSE06": "-0.30 -0.53 0.80", "quadrupole_coupling_eQVzz/h_MHz": {"HSE06": -13.2, "DD-PBE0": -13.3, "r²SCAN": -13.0, "PBEsol": -12.4}, "η_in_HSE06": 0.18}, {"nucleus": "¹⁷O", "count": 1, "place_Å": "-0.57 1.16 -0.26", "from_the_nearest_atom_with_the_most_spin_Å": 1.32, "neighbours": "1 N at 1.32 Å and 1 Ga at 1.90 Å", "spin_on_each_atom": {"HSE06": 0.246, "DD-PBE0": 0.245, "r²SCAN": 0.242, "PBEsol": 0.258}, "spin_in_its_sphere_in_HSE06": {"s": 0.005, "p": 0.201}, "isotropic_a_MHz": {"HSE06": -27.7, "DD-PBE0": -28.2, "r²SCAN": -42.7, "PBEsol": -16.1}, "core's_part_of_a_in_HSE06_MHz": 36.2, "axial_b_MHz": {"HSE06": -45.7, "DD-PBE0": -45.6, "r²SCAN": -44.5, "PBEsol": -45.0}, "principal_values_in_HSE06_MHz": [-119, 19.2, 16.7], "axis_of_b_in_HSE06": "0.93 0.37 -0.04", "quadrupole_coupling_eQVzz/h_MHz": {"HSE06": 11.0, "DD-PBE0": 11.0, "r²SCAN": 10.8, "PBEsol": 10.5}, "η_in_HSE06": 0.98}, {"nucleus": "⁶⁹Ga", "count": 1, "place_Å": "0.32 -1.19 -1.50", "from_the_nearest_atom_with_the_most_spin_Å": 1.94, "neighbours": "1 N at 1.94 Å and 5 O at 1.95 to 2.15 Å", "spin_on_each_atom": {"HSE06": -0.002, "DD-PBE0": -0.002, "r²SCAN": -0.004, "PBEsol": 0.0}, "spin_in_its_sphere_in_HSE06": {"s": -0.006, "p": -0.006, "d": 0.003}, "isotropic_a_MHz": {"HSE06": -111, "DD-PBE0": -111, "r²SCAN": -123, "PBEsol": -105}, "axial_b_MHz": {"HSE06": 2.06, "DD-PBE0": 2.08, "r²SCAN": 2.19, "PBEsol": 1.96}, "principal_values_in_HSE06_MHz": [-114, -111, -106], "axis_of_b_in_HSE06": "0.88 0.40 -0.26", "quadrupole_coupling_eQVzz/h_MHz": {"HSE06": -26.7, "DD-PBE0": -26.9, "r²SCAN": -26.0, "PBEsol": -25.3}, "η_in_HSE06": 0.52}, {"nucleus": "⁶⁹Ga", "count": 1, "place_Å": "0.53 0.34 1.78", "from_the_nearest_atom_with_the_most_spin_Å": 1.89, "neighbours": "3 O at 1.82 to 1.84 Å and 1 N at 1.89 Å", "spin_on_each_atom": {"HSE06": 0.006, "DD-PBE0": 0.006, "r²SCAN": 0.005, "PBEsol": 0.009}, "spin_in_its_sphere_in_HSE06": {"s": -0.004, "p": -0.003, "d": 0.008}, "isotropic_a_MHz": {"HSE06": -71.7, "DD-PBE0": -72.5, "r²SCAN": -79.2, "PBEsol": -58.8}, "axial_b_MHz": {"HSE06": 5.24, "DD-PBE0": 5.23, "r²SCAN": 5.41, "PBEsol": 5.75}, "principal_values_in_HSE06_MHz": [-79.0, -75.0, -61.2], "axis_of_b_in_HSE06": "-0.58 -0.19 0.79", "quadrupole_coupling_eQVzz/h_MHz": {"HSE06": -21.2, "DD-PBE0": -21.3, "r²SCAN": -21.1, "PBEsol": -20.8}, "η_in_HSE06": 0.56}, {"nucleus": "¹⁷O", "count": 1, "place_Å": "2.23 -1.11 -1.14", "from_the_nearest_atom_with_the_most_spin_Å": 2.74, "neighbours": "3 Ga at 1.83 to 1.95 Å", "spin_on_each_atom": {"HSE06": 0.012, "DD-PBE0": 0.012, "r²SCAN": 0.014, "PBEsol": 0.015}, "spin_in_its_sphere_in_HSE06": {"s": 0.001, "p": 0.009}, "isotropic_a_MHz": {"HSE06": -8.37, "DD-PBE0": -8.37, "r²SCAN": -8.74, "PBEsol": -8.46}, "core's_part_of_a_in_HSE06_MHz": 1.35, "axial_b_MHz": {"HSE06": -2.19, "DD-PBE0": -2.18, "r²SCAN": -2.49, "PBEsol": -2.53}, "principal_values_in_HSE06_MHz": [-12.7, -6.24, -6.12], "axis_of_b_in_HSE06": "0.67 -0.51 -0.54", "quadrupole_coupling_eQVzz/h_MHz": {"HSE06": 6.65, "DD-PBE0": 6.64, "r²SCAN": 6.49, "PBEsol": 6.55}, "η_in_HSE06": 0.08}, {"nucleus": "¹⁷O", "count": 1, "place_Å": "-0.04 3.61 -0.37", "from_the_nearest_atom_with_the_most_spin_Å": 3.63, "neighbours": "3 Ga at 1.83 to 1.97 Å", "spin_on_each_atom": {"HSE06": 0.011, "DD-PBE0": 0.011, "r²SCAN": 0.012, "PBEsol": 0.016}, "spin_in_its_sphere_in_HSE06": {"s": 0.001, "p": 0.009}, "isotropic_a_MHz": {"HSE06": -8.43, "DD-PBE0": -8.35, "r²SCAN": -9.67, "PBEsol": -10.5}, "core's_part_of_a_in_HSE06_MHz": 1.36, "axial_b_MHz": {"HSE06": -2.02, "DD-PBE0": -1.98, "r²SCAN": -2.23, "PBEsol": -2.71}, "principal_values_in_HSE06_MHz": [-12.5, -6.42, -6.4], "axis_of_b_in_HSE06": "-0.07 0.98 0.16", "quadrupole_coupling_eQVzz/h_MHz": {"HSE06": 4.87, "DD-PBE0": 4.85, "r²SCAN": 4.71, "PBEsol": 4.85}, "η_in_HSE06": 0.85}, {"nucleus": "¹⁷O", "count": 1, "place_Å": "-2.51 -1.05 0.94", "from_the_nearest_atom_with_the_most_spin_Å": 2.88, "neighbours": "3 Ga at 1.83 to 1.94 Å", "spin_on_each_atom": {"HSE06": 0.012, "DD-PBE0": 0.012, "r²SCAN": 0.014, "PBEsol": 0.017}, "spin_in_its_sphere_in_HSE06": {"s": 0.001, "p": 0.009}, "isotropic_a_MHz": {"HSE06": -5.36, "DD-PBE0": -5.33, "r²SCAN": -6.69, "PBEsol": -5.92}, "core's_part_of_a_in_HSE06_MHz": 1.44, "axial_b_MHz": {"HSE06": -2.08, "DD-PBE0": -2.06, "r²SCAN": -2.53, "PBEsol": -2.66}, "principal_values_in_HSE06_MHz": [-9.51, -3.34, -3.22], "axis_of_b_in_HSE06": "0.96 0.15 -0.23", "quadrupole_coupling_eQVzz/h_MHz": {"HSE06": 5.56, "DD-PBE0": 5.55, "r²SCAN": 5.39, "PBEsol": 5.44}, "η_in_HSE06": 0.38}], "agreement_between_methods": {"about": "Each is against HSE06. The overlap is 1 − Σ|s − s′|/Σ(|s| + |s′|) over all atoms, and is 1 where their spins are the same. The counts and the mean are over the shells above that have a principal value of 5 MHz or more in HSE06, and the mean is of the changes' sizes, in the principal value whose axis lies nearest to that of HSE06's largest. DD-PBE0 has nearly HSE06's share of exact exchange in this host, so their agreement is little test.", "DD-PBE0": {"overlap_of_the_atoms'_spins": 1.0, "shells_with_the_same_sign_of_a": "8 of 8", "same_strongest_shell": true, "mean_change_in_the_largest_principal_value_percent": 1}, "r²SCAN": {"overlap_of_the_atoms'_spins": 0.99, "shells_with_the_same_sign_of_a": "8 of 8", "same_strongest_shell": true, "mean_change_in_the_largest_principal_value_percent": 14}, "PBEsol": {"overlap_of_the_atoms'_spins": 0.94, "shells_with_the_same_sign_of_a": "8 of 8", "same_strongest_shell": true, "mean_change_in_the_largest_principal_value_percent": 16}}, "host_crystal": {"space_group": "C2/m", "primitive_cell_Å": ["0.0000 3.0398 0.0000", "-1.3888 0.0000 5.6410", "6.1283 -1.5199 0.0022"], "supercell_matrix": [[-2, -2, -1], [-4, 1, 0], [1, -1, -2]], "nearest_image_Å": 12.6}, "run_times": ["a rough start in PBEsol or PBEsol+U, an HSE06 relaxation, and the couplings in HSE06 and then in the three other methods, in VASP (171 atoms): 12,502 s on 32 vCPUs (AMD EPYC)."]}